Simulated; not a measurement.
{"formula": "Rh2WO6", "space_group": "P4_2/mnm", "property": "electric field gradients and quadrupole couplings", "method": {"name": "r²SCAN", "program": "dft", "known_error": "In our tests on 74 crystals, 83 quadrupole couplings of various elements lay typically 10% from the measured ones, and within 25% four times in five, though small ones can be far off."}, "notes": ["The gradients are for atoms at rest. Vzz is the tensor's principal value of largest size. A coupling is the size of eQVzz/h, for the isotope's tabulated quadrupole moment Q (Stone, IAEA, INDC(NDS)-0833, 2021). A site's number counts its element's sites in the structure's order.", "Spin–orbit coupling is left out, which can move the gradients at and beside W. In our tests it moved some heavy elements' by next to nothing, and Bi's in Bi₂Se₃ by over half.", "We haven't compared a gradient at W with measurement, so the known error doesn't cover it."], "caution": "Some of these results are doubtful; see the notes after them.", "values": {"sites": {"Rh": {"Vzz_1e21_V_per_m2": 4.19, "asymmetry": 0.69}, "W": {"Vzz_1e21_V_per_m2": -4.61, "asymmetry": 0.74}, "O1": {"Vzz_1e21_V_per_m2": -10.7, "asymmetry": 0.06, "Vzz_axis": "at right angles to c", "isotope": "17O", "quadrupole_coupling_size_MHz": 6.6, "highest_NQR_line_MHz": 1.98}, "O2": {"Vzz_1e21_V_per_m2": -7.89, "asymmetry": 0.89, "Vzz_axis": "at right angles to c", "isotope": "17O", "quadrupole_coupling_size_MHz": 4.88, "highest_NQR_line_MHz": 1.32}}}, "structure": {"cell": {"a": 4.619, "c": 9.093}, "sites": [["Rh", "4e", 0, 0, 0.3318], ["W", "2a", 0, 0, 0], ["O", "4f", 0.2999, 0.2999, 0], ["O", "8j", 0.3041, 0.3041, 0.344]], "relaxed_in": "r²SCAN", "starting_structure": "a calculated one from the Materials Cloud three-dimensional crystals database, as copied in the data set Massive Atomic Diversity"}, "ground_state": {"method": "r²SCAN", "program": "dft", "energy_above_hull_meV_per_atom": 0, "magnetic_order": "none"}, "notes_on_the_results": {"notes": ["By Löwdin's projections, O1's p orbital along the axis of Vzz holds 1.80 electrons, and the two across it 1.56 each on average; O2's p orbital along the axis of Vzz holds 1.74 electrons, and the two across it 1.57 each on average. These counts move charge from anions to cations, so they compare only between sites with like neighbours, and to about 0.03 electron. In our tests such counts followed large changes of a gradient, but not always those of about 10%.", "At Rh and W, a coarser mesh of k-points may change the gradient by up to a quarter, or by 0.04 × 10²¹ V/m² where it is small.", "Where the asymmetry is near 1, Vzz's sign and axis say little.", "The remaining notes are on the crystal's structure and ground state.", "The ground state's bands, in r²SCAN, touch or overlap only slightly, and that functional can close a real gap."]}, "run_times": {"this_property": ["r²SCAN single point with electric field gradients (18 atoms, 968 k-points): 11 s on 16 vCPUs (AMD EPYC).", "r²SCAN single point with electric field gradients (18 atoms, 486 k-points): 24 s on 4 vCPUs (AMD EPYC).", "r²SCAN single point (18 atoms, 486 k-points): 30 s on 4 vCPUs (AMD EPYC).", "Together these used 6.5 vCPU-minutes."]}}